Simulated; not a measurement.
{"formula": "BaSrAuAs", "space_group": "F-43m", "property": "refractive index and optical absorption", "method": {"name": "r²SCAN+rVV10 by independent particles, moved to HSE06's gap, without excitons, local fields, phonons or spin–orbit coupling", "program": "dft", "known_error": "In our tests on 54 crystals with direct gaps over 1.2 eV, it missed the refractive index measured below the gap by 3% on average, while Abbe numbers were about a quarter too high, and absorption near the edge was often only half the measured."}, "notes": ["Coordinates of k are in the reciprocal axes of the conventional cell."], "caution": "Some of these results are doubtful; see the notes after them.", "values": {"refractive_index_at_long_wavelengths": 4.03, "electronic_permittivity": 16.2, "refractive_index_at_589_nm": 2.96, "abbe_number": null, "onset_of_direct_absorption_at_1_per_μm_eV": 1.25, "onset_above_band_gap_eV": 0.4, "onset_of_direct_absorption_at_10_per_μm_eV": 1.28, "direct_absorption_at_589_nm_per_μm": 46, "efficiency_of_an_ideal_solar_cell_0.5_μm_thick_by_direct_absorption_percent": 19.1}, "structure": {"cell": {"a": 7.752}, "sites": [["Ba", "4a", 0, 0, 0], ["Sr", "4b", 0.5, 0.5, 0.5], ["Au", "4c", 0.25, 0.25, 0.25], ["As", "4d", 0.75, 0.75, 0.75]], "relaxed_in": "r²SCAN+rVV10", "starting_structure": "a calculated one from the Alexandria database"}, "ground_state": {"method": "r²SCAN+rVV10", "program": "dft", "energy_above_hull_meV_per_atom": 44, "magnetic_order": "none"}, "notes_on_the_results": {"notes": ["Every transition is moved up by 0.15 eV, which makes the least direct gap 1.25 eV, as in HSE06. The band gap in HSE06 is 0.85 eV, and without phonons nothing is absorbed between the two.", "The transition across r²SCAN+rVV10's least direct gap, at a point near k = (0.44, 0, 0), is allowed: its Kane energy 2|p|²/m is 5.85 eV, as a mean over polarisations.", "Up to 8 eV, the mean ε₂, smoothed, has peaks of 29 at 1.6 eV, 18 at 2.6 eV and 9.5 at 6.2 eV.", "Light of 589 nm lies above the direct gap, so the index there is the real part of a complex one, which we haven't tested and which can change fast with the wavelength. The index rises by 0.5149 from 656 to 486 nm, for an Abbe number of 3.8, which doesn't count, since the crystal absorbs at or near those wavelengths.", "Sunlight (AM1.5G) offers 52.3 mA/cm² above the band gap of 0.85 eV, of which a film 500 nm thick on a mirror, with no reflection at its front, absorbs 37.4 by direct transitions. With only the radiative loss of a perfect absorber with that gap, a film's efficiency would be 19.1%. With so indirect a gap a real film also absorbs with a phonon's help, as silicon does, and could be far more efficient.", "Spin–orbit coupling, which is left out, narrows the least direct gap by 0.06 eV, and may move the onsets by as much.", "The onsets share the error of HSE06's gap. In our tests on 27 semiconductors to which it gave under 1 eV, HSE06 missed the measured gap by 0.2 eV on average.", "The remaining notes are on the crystal's structure and ground state.", "At its size, the gap in r²SCAN+rVV10 is typically 20 to 40% too narrow, by our tests, and can be under half the real one."]}, "run_times": {"this_property": ["HSE06 single point with band energies (4 atoms, 5×5×5 k-mesh, bands at 3 k-points): 20 s on 16 vCPUs (AMD EPYC).", "r²SCAN+rVV10 single point with independent-particle optics, 2 runs (4 atoms, 7×7×7 k-mesh): 11 s (1 k-point for the optics, 18 empty bands) and 50 s (32 empty bands) on 4 vCPUs (AMD EPYC).", "Together these used 9.4 vCPU-minutes."]}}